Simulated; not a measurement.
{"formula": "CrF3", "space_group": "P4/mbm", "property": "altermagnetism and spin splitting", "method": {"name": "r²SCAN+U (U = 1 eV on Cr)", "program": "dft", "known_error": "Its classing of a given order agreed with a second analysis for all 137 antiferromagnets in our tests, so it is as sure as the calculated order and structure."}, "notes": ["The remaining notes are on the crystal's structure and ground state.", "In our tests on five chlorides and bromides, the gap in r²SCAN with a U was up to 1.5 eV too narrow. We have tested no fluoride, whose gap may be several eV too narrow.", "r²SCAN+U can choose the wrong magnetic order, or give one to a crystal that really has none."], "values": {"is_altermagnet": false, "largest_spin_moment_within_a_sphere_μB": 2.39, "best_other_order_less_best_altermagnet_meV_per_magnetic_atom": -19}, "measured": ["Measured on CrF3 (rhombohedral VF3 type, R-3c): ordered moment 3 μB (for Cr, neutron diffraction)."], "structure": {"cell": {"a": 5.25, "c": 3.806}, "sites": [["Cr", "2a", 0, 0, 0], ["F", "2b", 0, 0, 0.5], ["F", "4g", 0.1914, 0.6914, 0]], "relaxed_in": "r²SCAN+U (U = 1 eV on Cr)", "starting_structure": "a guess, made by putting other elements into another crystal's structure, and relaxing or resizing it with learned potentials"}, "ground_state": {"method": "r²SCAN+U", "program": "dft", "energy_above_hull_meV_per_atom": 22, "magnetic_order": "antiferromagnetic"}, "notes_on_the_results": {"notes": ["In the calculated order, spins are opposed in all of the Cr–Cr pairs at 3.71 Å and in all at 3.81 Å. The real crystal's pattern can be another.", "It isn't an altermagnet, since a translation takes one spin's atoms to the other's, which makes the two spins' bands the same at every k-point. Of the orders that were searched, the best altermagnet lies 19 meV per Cr higher. That compares the best order of each sort on the structure and k-points of the search's rougher runs, and so leaves out what each gains by relaxing.", "The remaining notes are on the crystal's structure and ground state.", "The crystal lies 22 meV per atom above another structure of this formula, a measured one (COD 2102652) in space group R-3c."]}}